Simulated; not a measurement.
{"formula": "Ba4Ag3Au", "space_group": "Pm", "property": "Bader charges", "method": {"name": "r²SCAN, with Bader's analysis of the density", "program": "our DFT code", "known_error": "In our tests on over 100 crystals, our DFT code's and VASP's mean charges of an element differed by 0.01 e in the median, and by about 0.3 e at most, in perchlorates, where our DFT code's match a calculation with all the electrons."}, "notes": ["Sites are numbered by element in the order of the structure's list, and are given only where an element's atoms differ by 0.05 e or more.", "A Bader charge is not an oxidation state: in a salt it's usually smaller, and in an alloy it also counts how the atoms share the space.", "Our own script averages the atoms' charges, and gives any maximum of the density on a bond between two like atoms of a non-metal or metalloid to those atoms.", "Electrons between the atoms, as in an electride, count as an atom's unless the density has a maximum there.", "The values leave out spin–orbit coupling."], "structure": {"cell": {"a": 6.592, "b": 4.956, "c": 8.668, "beta": 90.14}, "sites": [["Ba", "1a", 0, 0, 0], ["Ba", "1a", 0.2295, 0, 0.4883], ["Ba", "1b", 0.4899, 0.5, 0.8617], ["Ba", "1b", 0.7294, 0.5, 0.3552], ["Ag", "1a", 0.4849, 0, 0.1423], ["Ag", "1a", 0.7484, 0, 0.6448], ["Ag", "1b", 0.9739, 0.5, 0.7102], ["Au", "1b", 0.2383, 0.5, 0.2132]], "relaxed_in": "r²SCAN", "starting_structure": "a calculated one from the Open Quantum Materials Database"}, "values": {"mean_charges_e": {"Ba": 1.12, "Ag": -1.04, "Au": -1.34}, "charges_of_unlike_sites_e": {"Ag1": -1.0, "Ag2": -1.06, "Ag3": -1.06}, "mean_basin_volumes_Å3": {"Ba": 33.0, "Ag": 37.3, "Au": 39.3}}, "ground_state": {"method": "r²SCAN", "program": "our DFT code", "energy_above_hull_meV_per_atom": 0, "magnetic_order": "none"}, "run_times": {"this_property": ["Our DFT code, r²SCAN single point with Bader charges (8 atoms, 300 k-points): 26 s on 16 vCPUs (AMD EPYC)."]}}